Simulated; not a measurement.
{"property": "core-level binding energies and their shifts (XPS)", "surface": "bare Rh(111)", "species": "What this step leaves on the surface.", "step": "Further dissociation, on bare Rh(111): first WF₆ dissociates at its bond to F; and in this step the fragment gives F to the face", "equation": "WF₅* → WF₄* + F*", "notation": "A star marks what is bound to the surface.", "molecules": ["WF₆, tungsten hexafluoride"], "structure_from": "r²SCAN+rVV10 in our DFT code relaxed it, after a search with a learned potential. In that functional the step's energy is +0.08 eV, where a negative one is downhill. That doesn't show that the step occurs, and the product may have lower forms.", "series": ["Core levels after a step on several surfaces: first WF₆ dissociates at its bond to F; and in this step the fragment gives F to the face, changing the surface", "Core levels after a step on bare Rh(111): first WL₆ dissociates at its bond to L; and in this step the fragment gives L to the face, changing the ligand L", "Core levels after a step on bare Rh(111): WF₆ loses one F after another, the first as it arrives from the gas, changing the number of ligands already lost"], "slab": "The slab was cut from the bulk crystal, with 4 atomic layers. The lowest 2 are held at the bulk's places. Here its cell has 64 Rh, W and 6 F in all, on 0.99 nm², which makes 1.01 of the added species per nm².", "definition": "A binding energy is the energy that takes one electron out of that atom's core shell, with the other electrons relaxed and the nuclei held, as in the main line of an X-ray photoelectron spectrum (XPS). It counts from the Fermi level. For a shift from a gas, the clean face's work function is added. A shift is this line less the other, so that a positive one is a higher binding energy. Its initial-state part is the change in the depth of the shell's Kohn–Sham level without a hole, and its final-state part is the rest, which is negative where the hole is better screened. Satellites, multiplets and vibrations are left out.", "method": "Plane-wave PAW DFT in VASP 6.6.1, in r²SCAN, RPBE and PBEsol, all on that one structure, with a cutoff of 450 eV, real-space projectors, Gaussian smearing of 0.15 eV, a Γ-centred 3×3 mesh, and the Coulomb kernel cut off across the vacuum. The PAW files are Rh, W_sv_GW and F. Each energy is the difference of two self-consistent total energies, with and without the hole (ΔSCF). The hole is spherical and has no spin, and the rest of the core is frozen. The runs have no spin. The electron goes to the Fermi level. Our own classical correction, for a charge and its mirror image with the calculated dipole, takes out the repulsion of the hole's periodic images. Charges are Bader's, from critic2, and count the hole's own. They're only a rough guide to a shift, since a hole makes its atom's basin swell, and the border between two atoms of one element moves easily. So a species' gain of Bader electrons overstates what the hole draws from the slab, most of all where its atom is bonded to the surface. A bond here is a distance within about 0.4 Å of the sum of two covalent radii.", "scale": "The calculation gives only differences, so each functional is made to match one measured line of each element, which no shift depends on: W 4f7/2 at 31.4 eV from the Fermi level in tungsten (as given by the X-Ray Data Booklet); F 1s at 694.31 eV in HF gas (as given by Beach, 1985); Rh 3d5/2 at 307.2 eV from the Fermi level in rhodium (as given by the X-Ray Data Booklet).", "known_errors": "Our lab check was on faces of metals, clean and with atoms or small molecules. r²SCAN missed 19 measured shifts of the substrate's own top atoms by 0.07 eV on average, or 20% of their mean size (RPBE by 0.06 eV and PBEsol by 0.06 eV), and by 0.1 at most, and had the right sign in 15 of the 15 of 0.2 eV or more. It missed 34 binding energies by 0.20 eV on average, or 0.05% (RPBE by 0.26 eV and PBEsol by 0.27 eV), and by 0.7 at most. In a change of those from one species or surface to another it missed by 0.29 eV, or 23% of the changes' mean size. That met our own marks. It had no case like this one, with such a species on this sort of substrate, so these values' errors may be larger. A transition metal's own line in a compound is less sure: r²SCAN missed 6 measured shifts of Ti, Cr, Fe and Co between gases by 0.45 eV on average, or 18% (HSE06 by 0.30 eV). The scale of W is set in a metallic crystal, and carries over to other materials less well. On such scales r²SCAN's binding energies of gases were off from measurements by -0.1 to +0.1 eV for Sn, -1.2 to -0.3 eV for Ti, -1.1 to -0.3 eV for Cr, +0.3 to +0.4 eV for Fe and +0.2 to +0.9 eV for Co (at most 0.3%), and no other element was tested. A distance between such a line and another element's has that error too, and shifts between like compounds should be surer. On the molecules by which we chose the PAW files, r²SCAN's shifts differed on average from those of all-electron PySCF, whose whole core relaxes, by 0.07 eV for W (1%; 4 molecules; 0.03 eV in the final-state part alone) and 0.03 eV for F (3%; 8 molecules; 0.01 eV in the final-state part alone). No all-electron calculation has tested the frozen core of Rh. In tests on Al, Cu or Ru, a line moved by 0.02 eV on average and 0.07 at most with the holes twice as far apart, at the same coverage (6 holes, in PBEsol); by 0.01 eV on average and 0.02 at most with a finer k-mesh (6 holes, in PBEsol); by 0.04 eV on average and 0.14 at most with a cutoff of 600 eV and exact projectors (6 holes, in r²SCAN). At the top of a tall species the holes' distance moved one by 0.11 eV. No thicker slab of a metal was tested. No shift of a surface species from a free molecule was checked against measurements, and such a one also has the error of the face's vacuum level. The lines are for this coverage, and include the field of the species in the other cells. In three PBEsol tests outside metals, a quarter of the coverage moved a line by 0.14 to 0.37 eV, or 14 to 27% of the species' change to the vacuum level. A line also depends on its structure: bonds 0.02 Å shorter moved one molecule's Hf 4f by 0.22 eV.", "substrate": {"about": "Its own lines are of a hole in a supercell of 64 atoms of the bulk crystal, at the slab's calculated lattice. The scales' crystals have lattices of their own, so even a pure metal's line can differ a little from the one that sets its scale.", "binding_energy_eV": {"Rh 3d5/2": {"r²SCAN": 307.22, "RPBE": 307.22, "PBEsol": 307.22}}, "clean_face's_work_function_eV": {"r²SCAN": 5.14, "RPBE": 4.97, "PBEsol": 5.29}, "work_function_with_the_species_in_r²SCAN_eV": 5.75}, "lines": [{"line": "W 4f7/2", "atom": "W1", "which_is": "W in F4W, bonded to 4 F, and to Rh of the surface", "atoms_like_it_with_itself": 1, "bond_lengths_ang": {"F": [1.85, 1.85, 1.86, 1.87], "surface Rh": [2.25]}, "height_over_the_clean_face's_outermost_heavy_atom_ang": 2.5, "binding_energy_eV": {"r²SCAN": 34.17, "RPBE": 33.97, "PBEsol": 33.92}, "shifts": [{"from": "free WF6's W bonded to 6 F", "eV": {"r²SCAN": -6.57, "RPBE": -6.24, "PBEsol": -5.97}, "initial-state_part_in_r²SCAN_eV": -2.5, "final-state_part_in_r²SCAN_eV": -4.07}], "in_r²SCAN": {"bader_charge_without_and_with_the_hole_e": [2.59, 2.21], "species'_gain_of_bader_electrons_with_the_hole": 1.21, "correction_for_the_hole's_images_already_included_eV": 0.0}}, {"line": "F 1s", "atom": "F2", "which_is": "F, bonded to 3 Rh of the surface", "atoms_like_it_with_itself": 2, "bond_lengths_ang": {"surface Rh": [2.2, 2.21, 2.24]}, "height_over_the_clean_face's_outermost_heavy_atom_ang": 1.6, "binding_energy_eV": {"r²SCAN": 682.65, "RPBE": 682.7, "PBEsol": 682.81}, "shifts": [{"from": "free WF6's F bonded to W", "eV": {"r²SCAN": -5.61, "RPBE": -5.47, "PBEsol": -5.24}, "initial-state_part_in_r²SCAN_eV": -1.84, "final-state_part_in_r²SCAN_eV": -3.77}], "in_r²SCAN": {"bader_charge_without_and_with_the_hole_e": [-0.62, -0.04], "species'_gain_of_bader_electrons_with_the_hole": 0.48, "correction_for_the_hole's_images_already_included_eV": -0.01}}, {"line": "F 1s", "atom": "F3", "which_is": "F in F4W, bonded to W", "atoms_like_it_with_itself": 4, "bond_lengths_ang": {"W": [1.85]}, "height_over_the_clean_face's_outermost_heavy_atom_ang": 3.1, "binding_energy_eV": {"r²SCAN": 684.55, "RPBE": 684.55, "PBEsol": 684.56}, "shifts": [{"from": "free WF6's F bonded to W", "eV": {"r²SCAN": -3.71, "RPBE": -3.62, "PBEsol": -3.49}, "initial-state_part_in_r²SCAN_eV": -1.12, "final-state_part_in_r²SCAN_eV": -2.59}], "in_r²SCAN": {"bader_charge_without_and_with_the_hole_e": [-0.61, 0.02], "species'_gain_of_bader_electrons_with_the_hole": 0.74, "correction_for_the_hole's_images_already_included_eV": -0.05}}, {"line": "Rh 3d5/2", "atom": "Rh4", "which_is": "surface Rh bonded to 9 Rh, and to F of the species", "atoms_like_it_with_itself": 6, "bond_lengths_ang": {"Rh": "2.60 to 2.73", "species F": [2.24]}, "height_over_the_clean_face's_outermost_heavy_atom_ang": 0.0, "binding_energy_eV": {"r²SCAN": 306.86, "RPBE": 306.85, "PBEsol": 306.86}, "shifts": [{"from": "the substrate's own line", "eV": {"r²SCAN": -0.35, "RPBE": -0.37, "PBEsol": -0.35}, "initial-state_part_in_r²SCAN_eV": -0.37, "final-state_part_in_r²SCAN_eV": 0.02}], "in_r²SCAN": {"bader_charge_without_and_with_the_hole_e": [0.13, 0.0], "range_of_the_like_atoms'_initial-state_shifts_from_this_one_eV": [-0.04, 0.02], "correction_for_the_hole's_images_already_included_eV": 0.0}}, {"line": "Rh 3d5/2", "atom": "Rh5", "which_is": "surface Rh bonded to 9 Rh, and to W of the species", "atoms_like_it_with_itself": 1, "bond_lengths_ang": {"Rh": "2.68 to 2.82", "species W": [2.25]}, "height_over_the_clean_face's_outermost_heavy_atom_ang": 0.2, "binding_energy_eV": {"r²SCAN": 307.92, "RPBE": 307.81, "PBEsol": 307.74}, "shifts": [{"from": "the substrate's own line", "eV": {"r²SCAN": 0.7, "RPBE": 0.59, "PBEsol": 0.53}, "initial-state_part_in_r²SCAN_eV": 0.21, "final-state_part_in_r²SCAN_eV": 0.49}], "in_r²SCAN": {"bader_charge_without_and_with_the_hole_e": [-0.32, -0.42], "correction_for_the_hole's_images_already_included_eV": 0.0}}], "agreement_of_the_functionals": {"shifts_whose_sign_they_agree_on": 5, "shifts_whose_sign_they_disagree_on": 0, "their_mean_span": "0.27 eV, or 8% of the shifts' mean size"}, "clean_face's_top_atoms'_binding_energies_in_r²SCAN_eV": ["Rh bonded to 9 Rh, 0.0 Å deep: 306.79", "Rh bonded to 12 Rh, 2.2 Å deep: 307.41"], "structure": {"about": "In Å, with z along the outward normal. The atoms with lines are numbered, and the rest of the species and the slab's nearest atoms follow.", "cell_ang": [[10.714, 0.0, 0.0], [-5.357, 9.279, 0.0], [0.0, 0.0, 20.0]], "atoms": ["W1 0.00 0.00 0.00", "F2 -2.93 -3.17 -0.87", "F3 -1.70 0.33 0.65", "Rh4 -2.91 -4.77 -2.44", "Rh5 -0.24 -0.09 -2.24", "F -0.23 -1.73 0.60", "F 2.46 -3.17 -0.87", "F 1.83 -0.27 0.28", "F 0.37 1.78 0.41", "Rh 3.81 -2.40 -2.44", "Rh -4.27 -2.40 -2.44", "Rh -1.57 -2.42 -2.44", "Rh 1.10 -2.42 -2.45", "Rh 2.45 -4.77 -2.44", "Rh -2.92 -6.26 -4.57", "Rh 1.11 2.24 -2.44", "Rh -1.56 -7.06 -2.45", "Rh -1.57 -3.96 -4.62", "Rh -4.25 -3.96 -4.62", "Rh -0.23 -4.76 -2.46", "Rh -5.59 -4.75 -2.46", "Rh -1.58 2.23 -2.45", "Rh -2.93 -0.07 -2.46", "Rh 2.47 -0.07 -2.45", "Rh -0.23 -1.65 -4.53", "Rh -1.56 0.67 -4.60", "Rh 1.10 0.67 -4.60"]}, "run_times": ["the ground state of a slab in VASP, in PBEsol and then RPBE and then r²SCAN (71 atoms): 2,214 s on 16 vCPUs (Intel Xeon).", "a core hole of a slab in VASP, in PBEsol and then RPBE and then r²SCAN, 5 runs (71 atoms): 2,428 to 4,667 s each on 16 vCPUs (AMD EPYC, Intel Xeon)."]}